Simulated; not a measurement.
{"formula": "La6Sb3Se2S", "space_group": "C2/m", "property": "Mössbauer parameters", "of": {"nucleus": "121Sb"}, "method": {"name": "r²SCAN+rVV10", "program": "dft", "known_error": "In our tests its isomer shifts missed 16 measured ones by 0.5 mm/s on average, and its quadrupole couplings missed 83 measured ones of various elements, three of them Sb's, by 10% in the median."}, "notes": ["The parameters are for atoms at rest. Velocities are for the γ ray of 37.13 keV. The coupling is eQVzz, for the ground level's tabulated quadrupole moment Q of −543 mb (Stone, IAEA, INDC(NDS)-0833, 2021). A site's number counts its element's sites in the structure's order.", "The isomer shift is against InSb, from the density at the nucleus by a straight line that is fitted to the measured shifts of 16 sites. In our tests that line put InSb itself at +0.47 mm/s, and not at zero. How well it ranks similar crystals hasn't been tested.", "Spin–orbit coupling is left out, which can move the gradients at and beside Sb. In our tests it moved some heavy elements' by next to nothing, and Bi's in Bi₂Se₃ by over half.", "Where the asymmetry is near 1, the signs and Vzz's axis say little."], "caution": "Some of these results are doubtful; see the notes after them.", "structure": {"cell": {"a": 19.305, "b": 4.45, "c": 8.848, "beta": 102.8}, "sites": [["La", "4i", 0.1607, 0, 0.5867], ["La", "4i", 0.1686, 0, 0.0784], ["La", "4i", 0.4988, 0, 0.2636], ["Sb", "2a", 0, 0, 0], ["Sb", "4i", 0.3318, 0, 0.6658], ["Se", "4i", 0.3339, 0, 0.1665], ["S", "2c", 0, 0, 0.5]], "relaxed_in": "r²SCAN+rVV10", "starting_structure": "a calculated one from the Alexandria database"}, "values": {"sites": {"Sb1": {"isomer_shift_mm_per_s": 1.19, "quadrupole_coupling_mm_per_s": 1.05, "Vzz_1e21_V_per_m2": -2.4, "asymmetry": 0.94, "Vzz_axis": "at 18° to its shortest bond (to La)"}, "Sb2": {"isomer_shift_mm_per_s": 1.17, "quadrupole_coupling_mm_per_s": -0.86, "Vzz_1e21_V_per_m2": 1.95, "asymmetry": 0.44, "Vzz_axis": "at 63° to its shortest bond (to La)"}}, "mean_isomer_shift_mm_per_s": 1.17}, "ground_state": {"method": "r²SCAN+rVV10", "program": "dft", "energy_above_hull_meV_per_atom": 21, "magnetic_order": "none"}, "notes_on_the_results": {"notes": ["At Sb2, a coarser mesh of k-points changes the quadrupole coupling by 0.06 mm/s.", "By Löwdin's projections, Sb1's valence shell holds 1.52 s and 3.87 p electrons, of which the p orbital along the axis of Vzz holds 1.29 electrons, and the two across it 1.29 each on average; Sb2's valence shell holds 1.51 s and 3.86 p electrons, of which the p orbital along the axis of Vzz holds 1.29 electrons, and the two across it 1.29 each on average. These counts move charge from anions to cations, so they compare only between sites with like neighbours, and to about 0.03 electron. In our tests an imbalance of under 0.2 electron followed the gradient poorly. In a few test crystals an s electron was worth about −19 mm/s of shift, and a p electron +1."]}, "run_times": {"this_property": ["r²SCAN+rVV10 single point with electric field gradients, 2 runs (12 atoms): 13 s (270 k-points) and 35 s (588 k-points) on 16 vCPUs (AMD EPYC).", "r²SCAN+rVV10 single point (12 atoms, 270 k-points): 29 s on 16 vCPUs (AMD EPYC).", "Together these used 21 vCPU-minutes."]}}